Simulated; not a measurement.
{"material": "amorphous Si₅₄Zr₂₅Al₂₁ oxynitride with 51% N", "nominal_atomic_percent": {"Al": 8.37, "N": 30.68, "O": 29.48, "Si": 21.51, "Zr": 9.96}, "how_its_cells_were_made": "The learned potential PET-MAD-S 1.6 cooled 6 melts of about 98 atoms (starting temperature 3700 to 4200 K) at 81 to 93 K/ps, with its pressure corrected to DFT's, to 45% of their starting temperature, and then to 300 K in a few ps. VASP, in r²SCAN+rVV10 without spin, then relaxed each glass's atoms and volume at 0 K. Springs kept the hot anions from pairing. So fast a quench leaves more disorder than a real glass has, and the composition may really crystallise or unmix.", "cells": 6, "density": {"method": "The volume that VASP's r²SCAN+rVV10 gave after the learned potential's quench.", "known_error": "It was 4% from the measured density (root mean square) in 45 oxide glasses and dense films.", "g_per_cm3": 3.62}, "thermal_conductivity": {"method": "Calculated by the harmonic theory of Allen and Feldman, in r²SCAN+rVV10 without spin, by our plane-wave PAW DFT code. That relaxed each cell's atoms again at its volume, to 0.003 eV/Å, and found its force constants by perturbation theory, at 500 eV and Γ. They were interpolated to 4×4×4 wavevectors, with the long-ranged forces of the Born charges. A mode's diffusivity sums its couplings to the others by the heat flux, and we gave that sum's delta function a Gaussian's standard deviation of 1.5 to 1.6 meV, which is four spacings of the lower half of the modes. The modes have Bose–Einstein statistics, and the structure is frozen at every temperature. Anharmonicity, the long free paths of sound waves, any electrons' heat and a film's interfaces are left out.", "known_error": "It usually reads low, and it failed its check on films. For about 55 bulk oxide glasses at room temperature, it gave a median 0.8 of the measured value, and 0.65 to 1.1 for eight in ten. About a quarter of those were measured as diffusivities, which we multiplied by our own heat capacities. For 19 oxide and nitride films the median was 0.8 too, but that range was 0.5 to 1.6, and it predicted the changes between one laboratory's films no better than assuming none. In–Zn and In–Ga–Zn oxides read 0.45 to 0.75, and no oxide of Hf or Zr could be checked. Other temperatures are nearly unchecked, and the cold values can be much lower still, as Si₃N₄'s was at 100 K.", "numerical_tests": "In tests on three to fourteen oxide cells each, other k-points, a higher cutoff or HSE06 moved the value at 300 K by under 2%. Twice the atoms moved Al₂O₃'s by 2%, and SiO₂'s by −1 ± 8%. VASP's force constants, with our own sum, agreed within 3% in two cells.", "at_300_k_w_per_m_k": 0.989, "its_standard_error_over_the_cells": 0.02, "by_cell_at_300_k_w_per_m_k": {"1": 1.05, "2": 0.998, "3": 1.02, "4": 0.989, "5": 0.995, "6": 0.882}, "thermal_diffusivity_at_300_k_mm2_per_s": 0.462, "by_temperature_w_per_m_k": {"100 K": 0.422, "150 K": 0.63, "200 K": 0.786, "250 K": 0.902, "300 K": 0.989, "400 K": 1.11, "500 K": 1.18, "600 K": 1.22}}, "minimum_thermal_conductivity": {"method": "Cahill and Pohl's formula, for comparison, with the speeds of sound from Voigt's averages of VASP's r²SCAN+rVV10 elastic constants. For those a learned potential proposed how the ions follow a strain.", "known_error": "For about 75 oxides and nitrides, the value at 300 K was a median 1.0 times the measured one, and 0.7 to 1.6 for eight in ten. Such cells' Young's moduli average about a fifth under the measured ones, so the speeds are probably a tenth low.", "longitudinal_and_transverse_speeds_km_per_s": [7.31, 4.06], "at_300_k_w_per_m_k": 1.3, "at_high_temperature_w_per_m_k": 1.6}, "thermodynamics": {"method": "Our harmonic sums over the same r²SCAN+rVV10 modes of our DFT code, at constant volume.", "known_error": "They weren't checked against measurements. They leave out anharmonicity, expansion, the glass transition and the configurational entropy.", "heat_capacity_j_per_g_k": {"100 K": 0.188, "150 K": 0.315, "200 K": 0.425, "250 K": 0.517, "300 K": 0.591, "400 K": 0.699, "500 K": 0.768, "600 K": 0.813}, "vibrational_entropy_at_300_k_j_per_k_and_mole_of_atoms": 13.7, "zero_point_energy_mev_per_atom": 95.2}, "vibrations": {"method": "Our sums over the same harmonic r²SCAN+rVV10 modes and Allen–Feldman diffusivities of our DFT code, with the cells pooled. A participation ratio is 1 where all atoms share a mode's energy equally.", "known_error": "They weren't checked against measurements. In four cells of various glasses, VASP's wavenumbers agreed within about 5 cm⁻¹ (root mean square). So small a cell describes the lowest band poorly, and overstates a localised mode's participation ratio.", "columns": ["per cent of the modes", "their mean diffusivity in mm²/s", "per cent of the conductivity at 300 K", "their mean participation ratio at Γ", "per cent of the infrared intensity at Γ, by the Born charges of every cell"], "by_wavenumber_per_cm": {"0 to 100": [3.4, 1.033, 12.0, 0.21, 0.4], "100 to 200": [12.1, 0.608, 24.2, 0.31, 2.0], "200 to 300": [13.8, 0.501, 21.2, 0.43, 4.3], "300 to 400": [13.2, 0.448, 16.3, 0.45, 6.3], "400 to 500": [11.7, 0.391, 10.9, 0.44, 10.7], "500 to 600": [10.2, 0.344, 7.0, 0.37, 10.3], "600 to 700": [8.2, 0.247, 3.3, 0.3, 10.3], "700 to 800": [7.0, 0.207, 1.9, 0.23, 13.9], "800 to 900": [6.8, 0.197, 1.3, 0.18, 15.9], "900 to 1000": [6.5, 0.207, 1.0, 0.16, 13.7], "1000 to 1100": [4.9, 0.227, 0.7, 0.11, 8.4], "1100 to 1200": [2.1, 0.114, 0.1, 0.05, 3.5], "1200 to 1300": [0.1, 0.068, 0.0, 0.02, 0.1]}}, "dielectric_response": {"method": "Perturbation theory in r²SCAN+rVV10 by our DFT code, on a shifted 2×2×2 mesh, with the ions' part from the harmonic modes at Γ. One soft mode can dominate that part in a cell, so these are medians over every cell.", "known_error": "These weren't themselves checked against measurements. In 356 oxide cells both constants were a median 2% above those of a method in VASP, whose static constant erred by about 25% against measured oxides. That one was 1.6 to 1.8 times too high for five of nine films with much La or Zr, and only 0.4 to 0.6 of the four highest measured constants, those of Nb₂O₅, SrTa₂O₆, LaLuO₃ and a bismuth borate.", "electronic_dielectric_constant": 4.04, "static_dielectric_constant": 11.6, "mean_born_charges_e": {"Al": 2.86, "N": -2.53, "O": -2.19, "Si": 3.32, "Zr": 4.67}}, "run_times": ["r²SCAN+rVV10 relaxation, perturbation theory with a field and Allen–Feldman sums in our DFT code, 6 runs (98 to 100 atoms): 343 to 557 s each on 16 vCPUs (AMD EPYC)."]}